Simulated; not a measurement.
{"formula": "Ti5AlSb3", "space_group": "P6_3/mcm", "property": "optical response and colour of a metal", "method": {"name": "r²SCAN", "program": "dft", "known_error": "In our tests on 21 metals, its reflectance near 633 nm missed the measured one by 4 percentage points in the median, but by 19 to 28 in copper, TiN and AuAl₂, and in an earlier test by 38 in VN."}, "notes": ["The spectrum is that of independent particles, without local fields or spin–orbit coupling. The free electrons' damping isn't calculated, but taken as 0.1 eV. The transitions between bands are smeared by 0.1 eV, and their lifetimes, which would smooth peaks and dips, are left out.", "A reflectance is a flat surface's at normal incidence, and the colour is that of its mirror reflection in daylight. They and ε are means over polarisations. The film is free-standing and has that mean ε, and the sunlight is AM1.5G. The sphere is far smaller than the wavelength, and a value for a range is a mean over photon energy.", "The lowest plasmon is taken as the first energy at which ε₁ rises through zero with an ε₂ under 2, or under 5 if that zero is sharp. The strongest peak of energy loss can lie far higher. Over 8 eV ε₁ often grazes zero, so the plasmon can be many eV wide, and another zero could have counted. Its energy hasn't been tested against measurement."], "structure": {"cell": {"a": 8.22, "c": 5.507}, "sites": [["Ti", "4d", "1/3", "2/3", 0], ["Ti", "6g", 0.2723, 0, 0.25], ["Al", "2b", 0, 0, 0], ["Sb", "6g", 0.6139, 0, 0.25]], "relaxed_in": "r²SCAN", "starting_structure": "a guess, made by putting other elements into another crystal's structure, and relaxing or resizing it with learned potentials"}, "values": {"unscreened_plasma_energy_of_free_electrons_eV": 2.08, "least_unscreened_plasma_energy_over_polarisations_eV": 2.01, "polarisation_of_plasmon_and_onset": "none, as they are those of the mean ε", "lowest_plasmon_eV": 17.66, "interband_onset_eV": null, "reflectance_percent": {"450 nm": 42, "550 nm": 48, "633 nm": 52, "650 nm": 53}, "permittivity_at_633_nm": {"ε1": -0.66, "ε2": 18}, "interband_ε2": {"0.5 eV": 65, "0.75 eV": 59, "1 eV": 42, "1.25 eV": 31, "1.5 eV": 22, "2 eV": 17, "3 eV": 12, "5 eV": 12}, "plasmonic_quality_−ε1/ε2_at_633_nm": 0.04, "colour_CIELAB": {"L*": 75, "a*": 0, "b*": 6, "C*": 6}, "sunlight_absorbed_by_an_opaque_piece_percent": 45, "daylight_through_a_10_nm_film_percent": 29, "width_of_hyperbolic_range_eV": 0.0, "absorption_of_a_small_sphere_in_water_um2_per_um3": {"400 to 700 nm": 16, "700 to 1350 nm": 5.3}, "mean_interband_ε2_from_800_to_2500_nm": 43}, "ground_state": {"method": "r²SCAN", "program": "dft", "energy_above_hull_meV_per_atom": 0, "magnetic_order": "none"}, "notes_on_the_results": {"notes": ["The free electrons' plasma energy is 2.08 eV (2.0 across c and 2.2 along c). The mean ε₁ first rises through zero at 0.37 eV, but with an ε₂ of 87 that is too damped to count as a plasmon. The lowest zero that is sharp, or has little loss, is the plasmon at 17.66 eV.", "The mean ε₂ of the transitions between bands is already over 1 at 0.3 eV, the lowest energy that is looked at, so no onset is given. A clear window, in which it stays under 1 just above the plasmon, is looked for only where the plasmon lies under 5 eV.", "At 633 nm, depending on the polarisation, it reflects 54% across c and 49% along c, a contrast of 5 points.", "The absorption of a small sphere of it in water has no strong, clear peak between 0.5 and 5 eV, but rises to 40 μm² per μm³ by 5 eV. The sphere's plasmon needs ε₁ near −3.5 and a small ε₂.", "From 3.91 eV to 4.39 eV, ε₁ is negative for one polarisation and positive for another, and that is the widest of several such stretches. But to count as hyperbolic it has to be larger in size than ε₂ in both, and no such range is 0.05 eV wide. Within that stretch it comes nearest at 4.12 eV, where ε is 4.0 + 11i across c and −1.5 + 12i along c."]}, "run_times": {"this_property": ["r²SCAN single point with independent-particle optics (18 atoms, 216 k-points, 254 bands, k·p interpolation between the k-points): 2.5 min on 4 vCPUs (AMD EPYC)."]}}